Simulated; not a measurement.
{"formula": "BiSb7Te12", "space_group": "C2/m", "property": "phonon spectrum", "method": {"name": "harmonic phonons by finite displacements in r²SCAN+rVV10", "program": "The DFT code for the forces and phonopy 4.13 for the interpolation, with our own scripts for the force constants and sums", "known_error": "In our tests of r²SCAN on insulators without moments, the highest optical frequency at Γ, without any longitudinal shift, was typically 1.3% from the measured one (91 crystals) and the entropy at 298 K 1.2% (62), with nine in ten within about 6 and 4%, but one soft polar mode was 30% too low."}, "notes": ["The force constants are from frozen waves at 6 distinct wavevectors, on a superlattice that is at least 22 Å across.", "The LO–TO splitting is from Born charges and ε∞ found by perturbation theory with r²SCAN.", "The sums over the modes are given whether or not the crystal survives to each temperature, and leave out anharmonicity and thermal expansion.", "An instability between the calculated wavevectors could be missed, as could a weak one to a uniform strain.", "The Debye temperature is that of a Debye spectrum with the same mean frequency, and can lie far from the usual one, which rests on the sound waves.", "The dispersion's lines are in the reciprocal axes of the conventional cell, and run from Γ up to the wave that doubles the primitive cell. A point with * is interpolated, which is least sure for the lowest branches, and can make a real mode imaginary. At ζ = 0 the longitudinal modes have their shift for that direction. Only the lowest and the highest modes are listed, and … stands for the rest.", "Wavevectors q are in the reciprocal axes of the conventional cell. After ≡ comes the shortest equivalent one.", "The vibrations are calculated without spin–orbit coupling, which can shift them with such heavy atoms.", "The remaining notes are on the crystal's structure and ground state.", "The ground state's band edges weren't searched for again with spin–orbit coupling, so its gap with that may be too wide. The ground state's two gaps alone don't show whether spin–orbit coupling has inverted the bands.", "Without spin–orbit coupling, the gap in r²SCAN+rVV10 of a compound of Pb, Bi or Po can be far wider than the real one, as it is in PbTe and Bi₂Te₃.", "With spin–orbit coupling a gap in r²SCAN+rVV10 is usually too narrow, unless the bands are inverted, so it needn't be nearer the real one than the gap without."], "structure": {"cell": {"a": 14.898, "b": 17.192, "c": 11.474, "beta": 115.62}, "sites": [["Bi", "4i", 0.1035, 0, 0.8066], ["Sb", "4i", 0.3949, 0, 0.1879], ["Sb", "8j", 0.1004, 0.2498, 0.8055], ["Sb", "8j", 0.146, 0.375, 0.1919], ["Sb", "8j", 0.1477, 0.1257, 0.1908], ["Te", "2a", 0, 0, 0], ["Te", "2b", 0, 0.5, 0], ["Te", "4g", 0, 0.2499, 0], ["Te", "4i", 0.2198, 0, 0.6411], ["Te", "4i", 0.2852, 0, 0.3531], ["Te", "8j", 0.0341, 0.3754, 0.3547], ["Te", "8j", 0.0393, 0.1284, 0.3591], ["Te", "8j", 0.215, 0.2503, 0.6455], ["Te", "8j", 0.2491, 0.3741, -0.0004]], "relaxed_in": "r²SCAN+rVV10", "starting_structure": "an ordered model of a disordered alloy, made by putting other elements into a structure from the Materials Project or the Crystallography Open Database and relaxing it with the learned potential PET-OMat"}, "values": {"has_imaginary_modes": false, "highest_frequency_cm-1": 171, "optical_frequencies_at_gamma_cm-1": [34, 37, 38, 38, 39, 41, 41, 41, 43, 43, 44, 46, 46, 46, 47, 48, 48, 49, 50, 51, 56, 57, 58, 59, 59, 61, 61, 62, 62, 62, 63, 64, 64, 65, 66, 67, 68, 68, 68, 69, 69, 70, 71, 72, 72, 72, 73, 74, 74, 75, 76, 77, 77, 81, 81, 81, 84, 85, 86, 88, 90, 95, 96, 96, 98, 99, 99, 101, 101, 101, 101, 102, 102, 102, 103, 103, 104, 104, 104, 106, 106, 107, 107, 108, 108, 108, 108, 110, 110, 112, 112, 113, 113, 114, 114, 118, 122, 124, 124, 125, 128, 128, 128, 133, 134, 136, 137, 138, 139, 140, 144, 145, 149, 150, 154, 154, 170], "frequencies_at_zone_boundary_cm-1": {"q = (0, 0, 1/2)": [16, 16, 25, 32, 38, 39, 39, 40, 41, 42, 42, 42, 43, 43, 44, 44, 45, 47, 48, 51, 52, 53, 54, 56, 57, 58, 59, 61, 61, 61, 62, 63, 64, 64, 64, 64, 64, 65, 66, 67, 68, 70, 70, 70, 71, 71, 72, 72, 74, 74, 76, 76, 76, 77, 79, 80, 81, 82, 82, 82, 85, 87, 88, 88, 97, 98, 99, 99, 99, 101, 101, 101, 101, 102, 102, 102, 103, 104, 104, 104, 105, 105, 106, 106, 106, 106, 107, 108, 108, 109, 110, 110, 111, 112, 112, 112, 113, 116, 118, 120, 123, 124, 125, 128, 130, 131, 132, 132, 135, 136, 137, 138, 140, 146, 146, 150, 150, 154, 166, 171], "q = (1/2, 1/2, 0)": [20, 20, 26, 27, 37, 38, 38, 38, 40, 41, 41, 42, 42, 44, 45, 46, 49, 50, 51, 51, 52, 52, 54, 56, 56, 57, 58, 58, 60, 61, 61, 61, 63, 63, 63, 65, 66, 67, 67, 68, 69, 69, 73, 74, 74, 74, 75, 75, 76, 77, 78, 79, 79, 80, 80, 81, 82, 84, 84, 84, 85, 85, 89, 90, 94, 95, 95, 96, 97, 98, 98, 99, 99, 99, 101, 102, 102, 102, 104, 105, 105, 106, 106, 106, 107, 107, 107, 108, 109, 109, 109, 110, 110, 111, 112, 112, 112, 113, 115, 115, 116, 117, 129, 129, 132, 133, 137, 137, 140, 140, 144, 144, 146, 147, 149, 150, 151, 153, 158, 161], "q = (1/2, 1/2, 1/2)": [25, 25, 27, 28, 35, 35, 37, 38, 39, 40, 40, 41, 42, 44, 44, 47, 48, 50, 50, 53, 53, 53, 55, 56, 58, 58, 58, 59, 60, 61, 61, 62, 63, 63, 64, 66, 66, 66, 67, 67, 69, 69, 73, 74, 74, 74, 75, 75, 76, 76, 76, 77, 77, 78, 78, 80, 82, 83, 85, 86, 89, 89, 91, 91, 92, 93, 94, 96, 97, 98, 99, 99, 100, 100, 103, 103, 103, 103, 104, 104, 105, 105, 107, 107, 107, 107, 108, 108, 108, 108, 109, 109, 110, 111, 111, 112, 114, 114, 114, 115, 116, 117, 127, 129, 131, 133, 134, 135, 135, 135, 141, 144, 147, 150, 151, 151, 153, 153, 159, 161], "q = (1, 0, 0) ≡ (0, 1, 0)": [25, 26, 34, 34, 35, 35, 36, 36, 36, 37, 40, 41, 42, 43, 45, 45, 47, 47, 50, 51, 51, 53, 55, 56, 57, 57, 58, 59, 59, 60, 62, 62, 63, 64, 65, 65, 66, 66, 66, 67, 67, 68, 68, 68, 69, 70, 70, 73, 74, 74, 76, 78, 79, 80, 81, 81, 81, 81, 82, 84, 85, 87, 91, 91, 92, 92, 94, 95, 96, 96, 99, 100, 100, 101, 101, 102, 102, 103, 103, 104, 104, 105, 105, 106, 106, 106, 107, 107, 107, 108, 108, 108, 110, 112, 114, 114, 115, 115, 116, 119, 126, 128, 129, 132, 133, 133, 134, 138, 140, 143, 143, 143, 145, 147, 149, 151, 153, 154, 154, 155], "q = (1, 0, 1/2)": [29, 30, 33, 33, 33, 33, 34, 34, 34, 35, 37, 38, 42, 44, 44, 44, 46, 46, 50, 51, 51, 53, 53, 53, 60, 61, 61, 62, 62, 63, 63, 64, 64, 65, 65, 66, 66, 67, 67, 68, 68, 68, 68, 69, 71, 72, 72, 73, 74, 75, 76, 76, 76, 77, 77, 78, 80, 81, 82, 84, 84, 88, 88, 89, 92, 93, 97, 97, 97, 98, 98, 99, 101, 101, 102, 102, 102, 103, 104, 104, 104, 104, 105, 106, 106, 107, 107, 107, 108, 108, 109, 109, 109, 111, 112, 113, 114, 116, 117, 122, 127, 127, 129, 130, 130, 132, 132, 137, 138, 141, 142, 144, 146, 147, 148, 151, 153, 154, 154, 155]}, "dispersion_cm-1": {"(ζ, 0, 0)": {"ζ = 0": [0, 0, 0, 34, 37, 38, 38, 39, 41, 41, 41, 43, 43, 45, 46, 46, 46, "…", 149, 150, 154, 157, 170], "ζ = 1/2*": [21, 23, 30, 31, 32, 33, 34, 38, 38, 39, 40, 41, 42, 44, 44, 45, "…", 153, 153, 153, 156, 164], "ζ = 1": [25, 26, 34, 34, 35, 35, 36, 36, 36, 37, 40, 41, 42, 43, 45, 45, "…", 151, 153, 154, 154, 155]}, "(0, ζ, 0)": {"ζ = 0": [0, 0, 0, 34, 37, 38, 38, 39, 41, 41, 41, 43, 43, 45, 46, 46, 46, "…", 149, 150, 154, 154, 170], "ζ = 1/2*": [11, 18, 26, 35, 36, 36, 37, 39, 40, 41, 41, 42, 44, 44, 44, "…", 150, 151, 152, 153, 166], "ζ = 1": [25, 26, 34, 34, 35, 35, 36, 36, 36, 37, 40, 41, 42, 43, 45, 45, "…", 151, 153, 154, 154, 155]}, "(0, 0, ζ)": {"ζ = 0": [0, 0, 0, 34, 37, 38, 38, 39, 41, 41, 41, 43, 43, 45, 46, 46, 46, "…", 149, 150, 154, 163, 170], "ζ = 1/4*": [12, 13, 17, 33, 37, 38, 38, 40, 41, 41, 42, 42, 42, 43, 44, 45, "…", 149, 150, 154, 164, 170], "ζ = 1/2": [16, 16, 25, 32, 38, 39, 39, 40, 41, 42, 42, 42, 43, 43, 44, 44, 45, "…", 150, 150, 154, 166, 171]}}, "density_of_states": {"bin_width_cm-1": 10, "percent_of_modes": [0, 1, 2, 6, 8, 7, 12, 10, 7, 8, 16, 7, 3, 6, 4, 3, 1, 0]}, "mean_frequency_cm-1": 87, "mean_frequency_by_element_cm-1": {"Bi": 67, "Sb": 88, "Te": 88}, "debye_temperature_of_the_mean_frequency_K": 167, "widest_gap_cm-1": 0, "zero_point_energy_meV_per_atom": 16.2, "vibrational_free_energy_meV_per_atom": {"50 K": 14, "100 K": 5, "200 K": -28, "298 K": -73, "600 K": -256, "1000 K": -560}, "vibrational_entropy_J_per_K_mol_atoms": {"50 K": 10.2, "100 K": 23.3, "200 K": 39.3, "298 K": 49.0, "600 K": 66.3, "1000 K": 79.0}, "isochoric_heat_capacity_J_per_K_mol_atoms": {"50 K": 15.2, "100 K": 21.6, "200 K": 24.0, "298 K": 24.5, "600 K": 24.8, "1000 K": 24.9}, "isochoric_specific_heat_at_298_K_J_per_g_K": 0.189, "mean_on_site_force_constant_N_per_m": {"Bi": 71, "Sb": 67, "Te": 65}, "rms_displacement_along_one_axis_at_298_K_Å": {"Bi": 0.129, "Sb": 0.133, "Te": 0.118}, "rms_displacement_along_one_axis_at_0_K_Å": {"Bi": 0.039, "Sb": 0.045, "Te": 0.042}, "rms_displacement_by_axis_at_298_K_Å": {"Bi": {"a": 0.123, "b": 0.12, "c": 0.14}, "Sb": {"a": 0.124, "b": 0.121, "c": 0.147}, "Te": {"a": 0.117, "b": 0.115, "c": 0.122}}}, "ground_state": {"method": "r²SCAN+rVV10", "program": "dft", "energy_above_hull_meV_per_atom": 0, "magnetic_order": "none"}, "notes_on_the_results": {"notes": ["The optical frequencies at Γ are without the shift of the longitudinal modes, which takes none above the highest.", "The zone's boundary is listed only where a wave doubles the cell. The softest mode there has 47% of its kinetic energy on Te, 43% on Sb and 10% on Bi.", "The spectrum has no gap wider than 6 cm⁻¹."]}, "run_times": {"this_property": ["r²SCAN+rVV10 single point, 139 runs: from 59 s (40 atoms, 4×4×4 k-mesh) to 24 min (80 atoms, 32 k-points) on 16 vCPUs, summing to 15 h.", "r²SCAN+rVV10 single point, 160 runs (80 atoms, 32 k-points): 3.4 to 17 min each on 32 vCPUs, summing to 20 h.", "r²SCAN DFPT permittivity and Born charges with their ground state (40 atoms, 36 k-points, further k-points of its own for the field's response): 40 min on 16 vCPUs (AMD EPYC).", "phonopy, phonon spectrum and thermal properties from given force constants (40 atoms): 10 s on 4 vCPUs (AMD EPYC).", "phonopy, phonon density of states from given force constants (40 atoms): 4 s on 4 vCPUs (AMD EPYC).", "phonopy, phonon dispersion from given force constants (40 atoms): 3 s on 4 vCPUs (AMD EPYC).", "Together these used 898 vCPU-hours."]}}